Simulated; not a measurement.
{"formula": "Ni2Si", "space_group": "Pnma", "property": "dilute substitutional solute", "of": {"solute": "Pd"}, "method": {"name": "r²SCAN supercell, relaxed in a fixed cell and corrected for its strain", "program": "dft", "known_error": "In pure non-magnetic metals, plain r²SCAN missed 22 measured heats of solution by 0.13 eV on average and up to 0.5, 32 changes of volume by 0.6 Å³ and up to 3.8, with transition metals' the worst, and 18 bindings with a vacancy by 0.07 eV and up to 0.2, and all three heats at saturation were 0.3 to 0.7 eV too high; no compound was checked."}, "notes": ["One atom of Pd took the place of one of Ni or Si in a supercell of 72 atoms that repeats every 9.3 Å, and the atoms were relaxed in the fixed cell. Each of three unlike sites was calculated.", "No site between the atoms was calculated. Each relaxation kept its starting symmetry, so a lower form with less would have been missed. Zero-point motion and the entropy of vibrations are left out.", "An element's sites are numbered in the order in which the structure lists them."], "values": {"replaces": "Ni", "site": ["Ni", "4c", 0.042, 0.25, 0.2058], "heat_of_solution_from_its_element_eV": -0.45, "chemical_potential_of_the_replaced_atom_for_that_heat_from_its_element_eV": -0.64, "heat_of_solution_at_saturation_eV": 0.55, "change_of_volume_Å3_per_solute_atom": 5.5}, "structure": {"cell": {"a": 4.935, "b": 3.698, "c": 7.006}, "sites": [["Ni", "4c", 0.042, 0.25, 0.2058], ["Ni", "4c", 0.1707, 0.25, 0.56], ["Si", "4c", 0.2102, 0.25, 0.8857]], "relaxed_in": "r²SCAN", "starting_structure": "a measured one from the Crystallography Open Database"}, "ground_state": {"method": "r²SCAN", "program": "dft", "energy_above_hull_meV_per_atom": 0, "magnetic_order": "none"}, "notes_on_the_results": {"notes": ["Its heat of solution on Ni1 is −0.45 eV, counted from fcc Pd (space group Fm-3m, ferromagnetic in r²SCAN, unlike the real metal; the moments lower it by about 10 meV per atom), so dissolving it gives off heat. That is for the growth of the host that favours the solute most, with a chemical potential, counted from the element at 0 K, of −0.64 eV for Ni, in equilibrium with solid NiSi from the Materials Project. It would be −0.25 eV on Ni2 and 0.68 eV on Si, in the growth that favours each. At saturation the heat on Ni1 is 0.55 eV, with chemical potentials, counted from the elements at 0 K, of −0.48 eV for Pd and −0.13 eV for Ni, in equilibrium with solid NiPdSi (structure by analogy). The higher that is, the less dissolves.", "Relaxing moves the nearest atoms: 5 Si by 0.09 Å outwards on average; 8 Ni by 0.05 Å outwards on average. By the cell's stress and the host's bulk modulus, each atom of Pd would swell the crystal by 5.5 Å³, or 52% of a mean atom's volume. For the fixed cell's strain, 0.02 eV has been taken off its energy there. The Pd has next to no moment."]}, "run_times": {"this_property": ["Choice of a supercell: 2 s on 16 vCPUs (Intel Xeon).", "r²SCAN single point, 9 runs: from 42 s (12 atoms, 1,152 k-points) to 7.5 min (72 atoms, 192 k-points) on 16 vCPUs, summing to 31 min.", "r²SCAN relaxation in a fixed cell, 6 runs (72 atoms, 24 k-points): from 80 s (4 steps) to 2.3 min (6 steps) on 16 vCPUs (AMD EPYC), summing to 11 min.", "Together these used 11 vCPU-hours.", "Its runs, timed or not, include those on the perfect crystal, but not any shared ones behind its elements' energies and its competing phases."]}}